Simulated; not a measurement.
{"formula": "HfZr2C3", "space_group": "C2/m", "property": "optical response and colour of a metal", "method": {"name": "r²SCAN", "program": "dft", "known_error": "In our tests on 21 metals, its reflectance near 633 nm missed the measured one by 4 percentage points in the median, but by 19 to 28 in copper, TiN and AuAl₂, and in an earlier test by 38 in VN."}, "notes": ["The spectrum is that of independent particles, without local fields or spin–orbit coupling. The free electrons' damping isn't calculated, but taken as 0.1 eV. The transitions between bands are smeared by 0.1 eV, and their lifetimes, which would smooth peaks and dips, are left out.", "A reflectance is a flat surface's at normal incidence, and the colour is that of its mirror reflection in daylight. They and ε are means over polarisations. The film is free-standing and has that mean ε, and the sunlight is AM1.5G. The sphere is far smaller than the wavelength, and a value for a range is a mean over photon energy.", "The lowest plasmon is taken as the first energy at which ε₁ rises through zero with an ε₂ under 2, or under 5 if that zero is sharp. The strongest peak of energy loss can lie far higher. Over 8 eV ε₁ often grazes zero, so the plasmon can be many eV wide, and another zero could have counted. Its energy hasn't been tested against measurement."], "values": {"unscreened_plasma_energy_of_free_electrons_eV": 3.37, "polarisation_of_plasmon_and_onset": "none, as they are those of the mean ε", "lowest_plasmon_eV": 16.25, "interband_onset_eV": null, "reflectance_percent": {"450 nm": 39, "550 nm": 43, "633 nm": 46, "650 nm": 46}, "permittivity_at_633_nm": {"ε1": 3.5, "ε2": 15}, "interband_ε2": {"0.5 eV": 30, "0.75 eV": 31, "1 eV": 25, "1.25 eV": 20, "1.5 eV": 17, "2 eV": 15, "3 eV": 10, "5 eV": 9.8}, "colour_CIELAB": {"L*": 72, "a*": 1, "b*": 5, "C*": 5}, "sunlight_absorbed_by_an_opaque_piece_percent": 52, "daylight_through_a_10_nm_film_percent": 32, "width_of_hyperbolic_range_eV": 0.0, "absorption_of_a_small_sphere_in_water_um2_per_um3": {"400 to 700 nm": 16, "700 to 1350 nm": 6.6}, "mean_interband_ε2_from_800_to_2500_nm": 25}, "structure": {"cell": {"a": 5.742, "b": 9.943, "c": 5.743, "beta": 109.49}, "sites": [["Hf", "4g", 0, 0.3333, 0], ["Zr", "2a", 0, 0, 0], ["Zr", "2d", 0, 0.5, 0.5], ["Zr", "4h", 0, 0.1666, 0.5], ["C", "4i", 0.2528, 0, 0.7525], ["C", "8j", 0.2499, 0.3323, 0.7526]], "relaxed_in": "r²SCAN", "starting_structure": "a calculated one from the Alexandria database"}, "ground_state": {"method": "r²SCAN", "program": "dft", "energy_above_hull_meV_per_atom": 3, "magnetic_order": "none"}, "notes_on_the_results": {"notes": ["The mean ε₁ first rises through zero at 0.65 eV, but with an ε₂ of 36 that is too damped to count as a plasmon. The lowest zero that is sharp, or has little loss, is the plasmon at 16.25 eV.", "The mean ε₂ of the transitions between bands is already over 1 at 0.3 eV, the lowest energy that is looked at, so no onset is given. A clear window, in which it stays under 1 just above the plasmon, is looked for only where the plasmon lies under 5 eV.", "The absorption of a small sphere of it in water has no strong, clear peak between 0.5 and 5 eV, but rises to 42 μm² per μm³ by 5 eV. The sphere's plasmon needs ε₁ near −3.5 and a small ε₂.", "From 7.91 eV to 8 eV, the highest that is looked at, ε₁ is negative for one polarisation and positive for another. But to count as hyperbolic it has to be larger in size than ε₂ in both, and no such range is 0.05 eV wide. Within that stretch it comes nearest at 7.96 eV, where ε is −0.11 + 5.9i along b and 0.10 + 6.1i at 5° from c."]}, "run_times": {"this_property": ["r²SCAN single point with independent-particle optics (12 atoms, 448 k-points, 80 empty bands): 20 min on 16 vCPUs (AMD EPYC)."]}}